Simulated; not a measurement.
{"formula": "Ba2AuZn2", "space_group": "C2/m", "property": "electric field gradients and quadrupole couplings", "method": {"name": "r²SCAN", "program": "dft", "known_error": "These runs use's own PAW data, which differ from the ground state's."}, "notes": ["The gradients are for atoms at rest. Vzz is the tensor's principal value of largest size. A coupling is the size of eQVzz/h, for the isotope's tabulated quadrupole moment Q (Stone, IAEA, INDC(NDS)-0833, 2021). A site's number counts its element's sites in the structure's order.", "Spin–orbit coupling is left out, which can move the gradients at and beside Au. In our tests it moved some heavy elements' by next to nothing, and Bi's in Bi₂Se₃ by over half."], "caution": "Some of these results are doubtful; see the notes after them.", "structure": {"cell": {"a": 12.067, "b": 4.588, "c": 12.373, "beta": 115.4}, "sites": [["Ba", "4i", 0.0946, 0, 0.3893], ["Ba", "4i", 0.2973, 0, 0.8587], ["Au", "4i", 0.4291, 0, 0.18], ["Zn", "4i", 0.0389, 0, 0.9157], ["Zn", "4i", 0.3911, 0, 0.384]], "relaxed_in": "r²SCAN", "starting_structure": "a calculated one from the Alexandria database"}, "values": {"sites": {"Ba1": {"Vzz_1e21_V_per_m2": -4.52, "asymmetry": 0.98, "isotope": "137Ba", "quadrupole_coupling_size_MHz": 25.8, "highest_NQR_line_MHz": 14.8}, "Ba2": {"Vzz_1e21_V_per_m2": -6.12, "asymmetry": 0.21, "isotope": "137Ba", "quadrupole_coupling_size_MHz": 34.9, "highest_NQR_line_MHz": 17.6}, "Au": {"Vzz_1e21_V_per_m2": 27.9, "asymmetry": 0.2, "Vzz_axis": "at 87° to its shortest bond (to Zn)", "isotope": "197Au", "quadrupole_coupling_size_MHz": 369, "highest_NQR_line_MHz": 186}, "Zn1": {"Vzz_1e21_V_per_m2": 6.8, "asymmetry": 0.12, "isotope": "67Zn", "quadrupole_coupling_size_MHz": 20.1, "highest_NQR_line_MHz": 6.0}, "Zn2": {"Vzz_1e21_V_per_m2": -5.24, "asymmetry": 0.46, "isotope": "67Zn", "quadrupole_coupling_size_MHz": 15.5, "highest_NQR_line_MHz": 4.47}}}, "ground_state": {"method": "r²SCAN", "program": "dft", "energy_above_hull_meV_per_atom": 39, "magnetic_order": "none"}, "notes_on_the_results": {"notes": ["By Löwdin's projections in the DFT code, Au's d orbitals hold 9.73 electrons, and dxy + dx²−y² − (dxz + dyz)/2 − dz² is −0.01, with z along the axis of Vzz. These counts move charge from anions to cations, so they compare only between sites with like neighbours, and to about 0.03 electron. A positive imbalance makes Vzz more positive, but uneven p orbitals, which aren't counted, often outweigh it.", "The gradient at Au is less sure than the known error says. Those of linear gold(I) were 11 to 38% too small, and those of square-planar gold(III) up to 1.9 mm/s off, most of all where the measured one is near zero.", "At Ba1, Ba2, Zn1 and Zn2, a coarser mesh of k-points may change the gradient by up to a quarter, or by 0.04 × 10²¹ V/m² where it is small.", "Where the asymmetry is near 1, Vzz's sign and axis say little."]}, "run_times": {"this_property": ["r²SCAN single point with electric field gradients (10 atoms, 1,512 k-points): 72 s on 16 vCPUs (Intel Xeon).", "r²SCAN single point with electric field gradients on a coarser k-mesh as a check (10 atoms, 675 k-points): 70 s on 4 vCPUs (Intel Xeon).", "r²SCAN single point (10 atoms, 384 k-points): 24 s on 16 vCPUs (AMD EPYC).", "Together these used 30 vCPU-minutes."]}}